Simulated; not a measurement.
{"formula": "ZrTiW", "space_group": "Imma", "property": "optical response and colour of a metal", "method": {"name": "r²SCAN", "program": "dft", "known_error": "In our tests on 21 metals, its reflectance near 633 nm missed the measured one by 4 percentage points in the median, but by 19 to 28 in copper, TiN and AuAl₂, and in an earlier test by 38 in VN."}, "notes": ["The spectrum is that of independent particles, without local fields or spin–orbit coupling. The free electrons' damping isn't calculated, but taken as 0.1 eV. The transitions between bands are smeared by 0.1 eV, and their lifetimes, which would smooth peaks and dips, are left out.", "A reflectance is a flat surface's at normal incidence, and the colour is that of its mirror reflection in daylight. They and ε are means over polarisations. The film is free-standing and has that mean ε, and the sunlight is AM1.5G. The sphere is far smaller than the wavelength, and a value for a range is a mean over photon energy. The dip is the lowest clear local minimum from 390 to 750 nm, and its place is only rough.", "The lowest plasmon is taken as the first energy at which ε₁ rises through zero with an ε₂ under 2, or under 5 if that zero is sharp. The strongest peak of energy loss can lie far higher. Over 8 eV ε₁ often grazes zero, so the plasmon can be many eV wide, and another zero could have counted. Its energy hasn't been tested against measurement."], "values": {"unscreened_plasma_energy_of_free_electrons_eV": 3.52, "least_unscreened_plasma_energy_over_polarisations_eV": 3.1, "polarisation_of_plasmon_and_onset": "along a", "lowest_plasmon_eV": 10.26, "interband_onset_eV": null, "reflectance_percent": {"450 nm": 61, "550 nm": 58, "633 nm": 55, "650 nm": 55}, "permittivity_at_633_nm": {"ε1": 6.2, "ε2": 27}, "dip_in_reflectance": {"wavelength_nm": 670, "reflectance_percent": 55}, "interband_ε2": {"0.5 eV": 119, "0.75 eV": 55, "1 eV": 31, "1.25 eV": 37, "1.5 eV": 29, "2 eV": 27, "3 eV": 21, "5 eV": 12}, "colour_CIELAB": {"L*": 81, "a*": -2, "b*": -2, "C*": 3}, "sunlight_absorbed_by_an_opaque_piece_percent": 38, "daylight_through_a_10_nm_film_percent": 14, "width_of_hyperbolic_range_eV": 0.0, "absorption_of_a_small_sphere_in_water_um2_per_um3": {"400 to 700 nm": 10, "700 to 1350 nm": 4.6}, "mean_interband_ε2_from_800_to_2500_nm": 47}, "structure": {"cell": {"a": 5.21, "b": 5.672, "c": 7.555}, "sites": [["Zr", "4e", 0, 0.25, 0.6233], ["Ti", "4a", 0, 0, 0], ["W", "4c", 0.25, 0.25, 0.25]], "relaxed_in": "r²SCAN", "starting_structure": "a calculated one from the Alexandria database"}, "ground_state": {"method": "r²SCAN", "program": "dft", "energy_above_hull_meV_per_atom": 87, "magnetic_order": "none"}, "notes_on_the_results": {"notes": ["The free electrons' plasma energy is 3.52 eV (4.1 along a, 3.1 along b and 3.2 along c). The plasmon is given for light polarised along a, where the crystal conducts best. That polarisation's ε₁ first rises through zero at 1.20 eV, but with an ε₂ of 41 that is too damped to count as a plasmon. The lowest zero that is sharp, or has little loss, is the plasmon at 10.26 eV.", "Up to 8 eV, the mean ε₂ of the transitions between bands has a local peak of 30 at 2.3 eV. For light polarised along a, the ε₂ of the transitions between bands is already over 1 at 0.3 eV, the lowest energy that is looked at, so no onset is given. A clear window, in which it stays under 1 just above the plasmon, is looked for only where the plasmon lies under 5 eV.", "At 633 nm, depending on the polarisation, it reflects 55% along a, 54% along b and 57% along c, a contrast of 3 points.", "The absorption of a small sphere of it in water has no strong, clear peak between 0.5 and 5 eV, but rises to 46 μm² per μm³ by 5 eV. The sphere's plasmon needs ε₁ near −3.5 and a small ε₂.", "From 1.36 eV to 1.87 eV, ε₁ is negative for one polarisation and positive for another, and that is the widest of several such stretches. But to count as hyperbolic it has to be larger in size than ε₂ in both, and no such range is 0.05 eV wide. Within that stretch it comes nearest at 1.63 eV, where ε is −8.4 + 27i along a, 0.89 + 23i along b and 7.6 + 25i along c."]}, "run_times": {"this_property": ["r²SCAN single point with independent-particle optics (6 atoms, 576 k-points, 288-point k-mesh for the optics, 104 bands, k·p interpolation between the k-points): 60 s on 4 vCPUs (AMD EPYC)."]}}